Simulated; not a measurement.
{"material": "amorphous SiO₂/largely crystalline HfO₂ with an oxide layer of 50% Ce and 50% Sn", "family": "dipole layers between amorphous silica and largely crystalline hafnia", "design": {"dopant": "Sn", "codopant": "Ce", "share": 50}, "added_cations_1e14_per_cm2": {"Ce": 3.63, "Sn": 3.63}, "method": "Learned potentials made this structure. NEP89 quenched the two films, and PET-MAD relaxed them, and then, with every mass set to 25 u, melted the middle of the stack at 5000 K, held it at 3200 K for 4.5 ps, cooled it to 1400 K in 9 ps and then to 100 K, and relaxed it. r²SCAN at 500 eV (PAW, Γ point, dipole correction) then relaxed it for up to 12 steps, towards 0.12 eV/Å. Atoms tagged 0 stayed where the potentials put them, and those tagged 2 moved as one body. The undoped stacks' and crystalline oxides' values were calculated beforehand in the DFT code, with the same PAW files. A threshold shift is the vacuum step of a blank, which is the same stack with a layer of HfO₂, less this stack's.", "check_against_measurements": "This method missed its check: for six elements, differences between mean shifts were 0.32 V off, where 0.25 was allowed and predicting no change gives 0.44. That supports a large change's direction, and not its size. The other quantities are unchecked. No measured shift was compared for Ce. No measured shift was compared for Sn.", "limits": "There is no silicon channel, gate metal or fixed charge, and the layer was put at the interface by hand. The potentials have no explicit long-range electrostatics. PET-MAD's energies favour large dipoles more than r²SCAN's do, so it probably exaggerates differences between layers. The slab's free faces can set its gap. The melt's height is fixed by an assumed volume for each oxide, which the added thickness mostly repeats.", "note": "This is one small glass. Its step scatters from glass to glass by 0.6 to 1.2 V, depending on the layer, so only the mean of many is a prediction. A state's shares are as the DFT code divides it among the atoms, and another division would give other shares.", "zero_of_the_shifts": "The blank only adds HfO₂ to HfO₂, which should shift nothing, yet its vacuum step lies 0.26 ± 0.05 V from that of the stack with no layer, for an unknown cause. So the zero of these shifts is unsure by about that much, and those from the blank were mostly more negative than the measured ones.", "threshold_shift_of_all_cells_V": {"mean": -0.331, "standard_error": 0.055, "cells": 119, "mean_from_the_stack_with_no_layer": -0.073}, "r2SCAN": {"vacuum_step_hafnia_less_silica_eV": -1.561, "slab_gap_eV": 1.172, "highest_filled_state_shares": {"O": 0.94, "Si": 0.04, "Hf": 0.0, "Ce": 0.01, "Sn": 0.01}, "lowest_empty_state_shares": {"O": 0.04, "Si": 0.0, "Hf": 0.0, "Ce": 0.96, "Sn": 0.0}, "threshold_shift_V": -0.134, "largest_force_left_eV_per_angstrom": 0.111, "dopants": {"Ce": {"effective_coordination_number": 5.03, "oxygen_bond_angstrom": 2.259, "share_of_its_oxygens_on_Si": 0.11, "share_of_its_oxygens_on_Hf": 0.53}, "Sn": {"effective_coordination_number": 4.72, "oxygen_bond_angstrom": 2.014, "share_of_its_oxygens_on_Si": 0.28, "share_of_its_oxygens_on_Hf": 0.33}}, "Si_O_Si_bridges": 44, "oxygens_on_one_Si": 8, "O_O_bonds": 0}, "structure_from_the_learned_potentials": {"cell_angstrom": [10.5, 10.5, 29.0], "elements": "O O O O O Si Si O O O O O O O Si O O Si O O O Si Si Si Si O O Si O O O Si O Si O O O O O O O Si O O O Si O Si O O Si Si O O Si O Si O O Si Si O O O Si O Si O O Si O Si O O O O Hf Hf O Hf Hf O O O O O O O O Hf O O Hf Hf O Hf O Hf Hf O O O Hf O Hf Hf O Hf O Hf O O O O Hf O Hf Hf O Hf O Hf O Hf O O O O O O O O O O O O O O O Hf Hf Hf O O Ce O O Sn O Sn O O O Sn Sn O Ce O O O O O O O O O Ce Ce", "tags": "000100001100000111100001011101001111100100100110101111101101001110011110211212212211111222212122211111211222112122121222111211122212112221212112111111111111111111111111", "positions_angstrom": [[8.595, 2.858, 5.144], [7.49, 2.323, 7.454], [4.572, 2.184, 7.738], [5.5, 6.889, 12.096], [8.938, 7.068, 8.395], [7.246, 3.088, 6.045], [4.482, 1.883, 6.149], [7.182, 4.684, 6.327], [7.748, 3.465, 11.65], [4.854, 0.151, 9.351], [0.291, 10.341, 7.808], [3.583, 8.041, 5.692], [9.866, 8.601, 6.102], [5.073, 6.066, 6.256], [10.054, 2.414, 5.746], [10.115, 4.673, 11.433], [2.048, 3.298, 12.039], [4.58, 1.75, 9.294], [3.131, 1.981, 9.994], [5.875, 2.416, 5.465], [7.478, 7.368, 6.294], [3.532, 6.531, 6.296], [8.811, 2.454, 8.376], [5.661, 8.172, 11.158], [6.568, 6.095, 6.83], [8.816, 3.767, 9.281], [2.391, 10.047, 10.249], [5.005, 3.624, 13.652], [2.935, 6.519, 7.816], [1.891, 5.855, 12.023], [10.207, 0.818, 5.408], [3.209, 9.513, 6.279], [4.208, 4.541, 12.543], [10.018, 8.885, 11.688], [3.238, 4.794, 10.01], [3.665, 6.443, 14.665], [8.982, 1.147, 9.27], [2.65, 5.409, 5.482], [6.499, 6.269, 8.451], [5.775, 2.496, 10.116], [4.184, 0.282, 5.904], [2.167, 3.931, 6.023], [1.002, 5.879, 9.506], [8.343, 9.506, 7.921], [10.048, 2.59, 7.356], [7.648, 6.857, 9.422], [5.709, 2.408, 12.784], [9.527, 10.202, 8.818], [7.983, 5.827, 10.586], [0.786, 3.398, 5.32], [2.894, 4.567, 11.61], [2.353, 0.974, 11.067], [9.934, 9.441, 10.17], [4.358, 8.292, 10.182], [0.548, 5.981, 11.072], [2.064, 4.099, 7.657], [3.664, 9.536, 9.4], [0.722, 9.293, 12.656], [1.741, 9.798, 5.684], [8.672, 4.396, 10.748], [8.673, 8.107, 7.126], [3.147, 9.31, 7.882], [9.684, 5.78, 15.38], [5.885, 9.43, 12.202], [7.31, 10.185, 12.576], [3.262, 2.797, 5.618], [2.335, 5.307, 8.728], [6.992, 8.125, 10.194], [7.393, 0.877, 11.487], [6.657, 2.301, 11.466], [8.598, 9.213, 12.446], [0.245, 10.005, 6.218], [4.059, 2.749, 23.79], [7.532, 1.39, 18.891], [7.494, 10.214, 16.681], [1.617, 2.748, 23.85], [1.281, 9.707, 18.523], [2.766, 4.497, 23.425], [9.266, 7.997, 21.836], [6.285, 2.722, 18.05], [0.178, 6.247, 22.326], [9.307, 9.752, 23.786], [10.094, 2.773, 20.172], [2.449, 8.037, 18.149], [0.012, 9.681, 20.194], [1.981, 5.16, 16.931], [0.843, 1.223, 11.583], [9.306, 2.752, 23.788], [6.865, 2.749, 23.843], [2.765, 0.997, 23.424], [6.546, 1.0, 22.025], [0.01, 6.287, 20.169], [8.012, 4.499, 23.417], [6.51, 6.274, 18.472], [1.617, 9.746, 23.849], [0.18, 2.749, 22.32], [9.269, 1.006, 21.832], [3.927, 4.431, 19.698], [3.798, 1.044, 19.507], [7.776, 7.999, 18.066], [1.214, 3.755, 14.698], [10.143, 4.896, 18.016], [2.766, 7.996, 23.426], [4.172, 2.728, 14.711], [1.226, 6.348, 18.343], [5.428, 6.25, 22.316], [6.542, 4.5, 22.026], [8.013, 7.998, 23.418], [2.76, 2.879, 19.121], [8.462, 1.066, 15.382], [4.019, 1.0, 21.838], [7.321, 2.753, 16.276], [6.866, 6.25, 23.841], [4.059, 9.752, 23.795], [9.094, 7.993, 19.696], [4.017, 8.003, 21.839], [3.885, 8.02, 19.66], [8.015, 1.0, 23.415], [1.294, 0.998, 22.034], [0.181, 9.747, 22.319], [5.178, 6.256, 20.186], [9.222, 4.61, 19.769], [2.489, 0.687, 17.738], [5.428, 2.749, 22.317], [5.174, 2.706, 20.12], [1.596, 1.133, 14.751], [2.694, 6.054, 19.679], [1.292, 4.5, 22.039], [1.619, 6.247, 23.856], [4.062, 6.25, 23.792], [8.009, 9.695, 19.897], [6.867, 9.75, 23.844], [5.179, 9.798, 20.113], [5.156, 0.964, 17.996], [9.264, 4.505, 21.833], [4.015, 4.503, 21.836], [9.307, 6.248, 23.797], [10.459, 0.748, 18.118], [1.294, 7.994, 22.037], [9.267, 0.928, 19.701], [5.428, 9.75, 22.32], [6.605, 9.827, 18.424], [10.403, 8.022, 18.096], [6.544, 8.0, 22.027], [1.639, 5.848, 14.86], [9.393, 1.904, 13.816], [9.855, 2.631, 16.415], [1.125, 9.645, 14.546], [10.205, 7.277, 11.459], [5.519, 6.562, 14.043], [6.065, 4.671, 14.274], [3.178, 9.504, 14.656], [7.938, 6.294, 19.922], [8.754, 4.358, 16.468], [0.742, 2.354, 13.278], [9.753, 9.957, 15.342], [1.392, 2.491, 16.947], [5.318, 8.001, 18.241], [5.176, 4.554, 18.124], [6.987, 7.69, 14.719], [3.372, 0.789, 12.348], [7.426, 5.847, 16.725], [7.037, 0.29, 14.058], [7.687, 4.065, 18.658], [2.689, 9.833, 19.947], [0.801, 7.816, 15.297], [4.315, 0.57, 14.144], [8.692, 7.86, 15.932]]}, "structure_after_r2SCAN": {"cell_angstrom": [10.5, 10.5, 29.0], "elements": "O O O O O Si Si O O O O O O O Si O O Si O O O Si Si Si Si O O Si O O O Si O Si O O O O O O O Si O O O Si O Si O O Si Si O O Si O Si O O Si Si O O O Si O Si O O Si O Si O O O O Hf Hf O Hf Hf O O O O O O O O Hf O O Hf Hf O Hf O Hf Hf O O O Hf O Hf Hf O Hf O Hf O O O O Hf O Hf Hf O Hf O Hf O Hf O O O O O O O O O O O O O O O Hf Hf Hf O O Ce O O Sn O Sn O O O Sn Sn O Ce O O O O O O O O O Ce Ce", "tags": "000100001100000111100001011101001111100100100110101111101101001110011110211212212211111222212122211111211222112122121222111211122212112221212112111111111111111111111111", "positions_angstrom": [[8.595, 2.858, 5.144], [7.49, 2.323, 7.454], [4.572, 2.184, 7.738], [5.518, 6.806, 11.987], [8.938, 7.068, 8.395], [7.246, 3.088, 6.045], [4.482, 1.883, 6.149], [7.182, 4.684, 6.327], [7.761, 3.421, 11.638], [4.916, 0.12, 9.324], [0.291, 10.341, 7.808], [3.583, 8.041, 5.692], [9.866, 8.601, 6.102], [5.073, 6.066, 6.256], [10.054, 2.414, 5.746], [10.108, 4.641, 11.428], [2.001, 3.301, 11.915], [4.618, 1.716, 9.269], [3.169, 1.921, 9.97], [5.875, 2.416, 5.465], [7.478, 7.368, 6.294], [3.532, 6.531, 6.296], [8.811, 2.454, 8.376], [5.702, 8.12, 11.097], [6.568, 6.095, 6.83], [8.81, 3.776, 9.267], [2.488, 9.957, 10.271], [5.025, 3.594, 13.605], [2.935, 6.519, 7.816], [1.896, 5.845, 11.971], [10.207, 0.818, 5.408], [3.209, 9.513, 6.279], [4.149, 4.5, 12.552], [10.044, 8.844, 11.636], [3.276, 4.803, 9.977], [3.716, 6.482, 14.56], [8.999, 1.151, 9.277], [2.65, 5.409, 5.482], [6.499, 6.269, 8.451], [5.795, 2.503, 10.072], [4.184, 0.282, 5.904], [2.167, 3.931, 6.023], [0.99, 5.85, 9.491], [8.343, 9.506, 7.921], [10.048, 2.59, 7.356], [7.663, 6.835, 9.412], [5.7, 2.382, 12.723], [9.527, 10.202, 8.818], [7.97, 5.803, 10.586], [0.786, 3.398, 5.32], [2.893, 4.547, 11.547], [2.42, 0.898, 11.031], [9.958, 9.405, 10.133], [4.429, 8.228, 10.095], [0.527, 5.945, 11.045], [2.064, 4.099, 7.657], [3.736, 9.494, 9.367], [0.808, 9.194, 12.55], [1.741, 9.798, 5.684], [8.663, 4.376, 10.741], [8.673, 8.107, 7.126], [3.147, 9.31, 7.882], [9.706, 5.756, 14.949], [5.904, 9.366, 12.159], [7.324, 10.149, 12.488], [3.262, 2.797, 5.618], [2.335, 5.307, 8.728], [7.056, 8.124, 10.179], [7.358, 0.825, 11.381], [6.665, 2.269, 11.416], [8.642, 9.206, 12.41], [0.245, 10.005, 6.218], [4.082, 2.742, 23.396], [7.545, 1.404, 18.528], [7.586, 10.171, 16.406], [1.64, 2.742, 23.457], [1.295, 9.703, 18.159], [2.789, 4.491, 23.031], [9.29, 7.991, 21.442], [6.284, 2.72, 17.681], [0.201, 6.24, 21.932], [9.33, 9.746, 23.392], [10.12, 2.772, 19.752], [2.457, 8.03, 17.788], [0.032, 9.68, 19.81], [2.019, 5.071, 16.695], [0.896, 1.14, 11.482], [9.33, 2.746, 23.395], [6.888, 2.743, 23.449], [2.788, 0.991, 23.03], [6.569, 0.994, 21.631], [0.038, 6.276, 19.781], [8.035, 4.493, 23.024], [6.536, 6.238, 18.122], [1.64, 9.74, 23.455], [0.203, 2.743, 21.926], [9.292, 0.999, 21.439], [3.93, 4.431, 19.311], [3.826, 1.023, 19.132], [7.772, 7.963, 17.732], [1.269, 3.65, 14.582], [10.088, 4.99, 17.605], [2.789, 7.99, 23.032], [4.237, 2.707, 14.709], [1.235, 6.367, 18.0], [5.451, 6.244, 21.922], [6.565, 4.494, 21.632], [8.036, 7.992, 23.024], [2.764, 2.873, 18.75], [8.563, 1.058, 15.219], [4.042, 0.994, 21.445], [7.322, 2.743, 15.922], [6.889, 6.244, 23.448], [4.082, 9.746, 23.402], [9.1, 7.984, 19.336], [4.04, 7.997, 21.445], [3.898, 8.006, 19.281], [8.038, 0.994, 23.022], [1.317, 0.992, 21.641], [0.204, 9.741, 21.926], [5.199, 6.236, 19.796], [9.228, 4.6, 19.375], [2.516, 0.685, 17.392], [5.451, 2.743, 21.923], [5.181, 2.702, 19.718], [1.607, 1.08, 14.607], [2.711, 6.066, 19.328], [1.315, 4.494, 21.645], [1.642, 6.241, 23.463], [4.085, 6.244, 23.399], [8.029, 9.693, 19.535], [6.89, 9.744, 23.45], [5.193, 9.804, 19.734], [5.176, 0.938, 17.597], [9.286, 4.499, 21.44], [4.038, 4.497, 21.442], [9.33, 6.242, 23.404], [10.464, 0.718, 17.727], [1.317, 7.987, 21.643], [9.278, 0.929, 19.315], [5.451, 9.744, 21.926], [6.615, 9.798, 18.09], [10.398, 8.032, 17.738], [6.567, 7.994, 21.633], [1.7, 5.809, 14.62], [9.409, 1.866, 13.589], [9.827, 2.629, 16.173], [1.231, 9.581, 14.414], [10.17, 7.228, 11.435], [5.558, 6.548, 13.932], [6.105, 4.661, 14.147], [3.257, 9.468, 14.582], [7.959, 6.28, 19.575], [8.763, 4.361, 16.054], [0.761, 2.292, 13.126], [9.844, 9.898, 15.13], [1.449, 2.53, 16.644], [5.328, 7.986, 17.874], [5.168, 4.55, 17.732], [6.949, 7.778, 14.541], [3.401, 0.782, 12.344], [7.462, 5.847, 16.357], [7.062, 0.314, 13.938], [7.651, 4.085, 18.317], [2.707, 9.822, 19.578], [0.898, 7.746, 15.186], [4.425, 0.545, 14.112], [8.758, 7.855, 15.651]]}, "run_times": ["melt and quench of 2 cells with the learned potential PET-MAD, 64 runs (168 atoms): 2,200 to 5,643 s each on 4 vCPUs (AMD EPYC, Intel Xeon).", "r²SCAN relaxation, 127 runs (168 atoms): 482 to 7,716 s each on 16 vCPUs (AMD EPYC, Intel Xeon).", "HSE06 single point, 4 runs (168 atoms): 494 to 1,278 s each on 16 vCPUs (AMD EPYC, Intel Xeon)."]}